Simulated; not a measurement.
{"formula": "Cs3WF7", "space_group": "P4/mbm", "property": "band gap", "method": {"name": "HSE06, without phonons or spin–orbit coupling", "program": "dft", "known_error": "In our one test on a magnet of a 4d or 5d metal HSE06's gap was about 2 eV wider than the measured one, and in 44 magnetic insulators of 3d metals it missed by 0.7 eV on average."}, "notes": ["Spin–orbit coupling, which is left out, may change this gap.", "An atomic sphere holds only a third to three quarters of a 4d or 5d ion's spin.", "The remaining notes are on the crystal's structure and ground state.", "The gap in r²SCAN+U may be too narrow, but a U on Mo or W can also open a gap in a crystal that is really a metal.", "The magnetic orders were compared without spin–orbit coupling, which is strong on W, and can change which is lowest.", "r²SCAN+U can choose the wrong magnetic order, or give one to a crystal that really has none."], "caution": "The crystal's structure or ground state is in some doubt; see the notes after the results.", "structure": {"cell": {"a": 8.414, "c": 6.552}, "sites": [["Cs", "2a", 0, 0, 0], ["Cs", "4h", 0.1913, 0.6913, 0.5], ["W", "2d", 0, 0.5, 0], ["F", "2b", 0, 0, 0.5], ["F", "4g", 0.1645, 0.6645, 0], ["F", "8k", 0.39, 0.89, 0.2282]], "relaxed_in": "r²SCAN+U (U = 3 eV on W)", "starting_structure": "a calculated one from the Alexandria database"}, "values": {"band_gap_eV": 2.14, "gap_type": "direct", "valence_top_at": "Z", "conduction_bottom_at": "Z", "least_direct_gap_eV": 2.14, "band_gap_with_spin_orbit_eV": null, "sizes_of_the_largest_moments_within_atomic_spheres_μB": {"W": 0.92}}, "ground_state": {"method": "r²SCAN+U", "program": "dft", "energy_above_hull_meV_per_atom": 4, "band_gap_eV": 2.36, "band_gap_with_spin_orbit_eV": 2.26, "magnetic_order": "ferromagnetic", "kind_of_order_is_decided_in_this_method": false}, "notes_on_the_results": {"notes": ["Both edges belong to the majority spin.", "HSE06 with spin–orbit coupling isn't set up here for magnets. The change that the coupling makes in r²SCAN+U would leave a gap of 2.05 eV, but what it does to this partly filled shell there needn't hold in HSE06.", "The remaining notes are on the crystal's structure and ground state.", "The magnetic order is undecided, since the lowest states are too close to rank with confidence."]}, "run_times": {"this_property": ["HSE06 single point with band energies (22 atoms, 16 k-points, bands at 1 k-point, spin-polarised): 30 s on 16 vCPUs (AMD EPYC).", "HSE06 single point with band energies (22 atoms, 16 k-points, bands at 1 k-point, spin-polarised): 36 s on 32 vCPUs (Intel Xeon).", "PBEsol+U single point, 2 runs (22 atoms, 8 k-points, spin-polarised): 12 to 13 s each on 4 vCPUs (AMD EPYC).", "PBEsol+U search for the lowest filling of the orbitals (22 atoms, 8 k-points, spin-polarised, light settings): 1.8 min on 4 vCPUs (AMD EPYC).", "Together these used 36 vCPU-minutes."]}}